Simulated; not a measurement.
{"formula": "Rh2ZrGe", "space_group": "Cmcm", "property": "plasma frequency and Fermi velocity", "method": {"name": "r²SCAN", "program": "The DFT code and BoltzTraP2 26.3.1", "known_error": "In our tests on 28 metals, its plasma frequencies missed the measured ones by 13% in the median and were mostly too high, most of all in the magnets Fe and FeSn, at 1.7 and 2.6 times the measured."}, "notes": ["BoltzTraP2 interpolated the bands from 700 irreducible k-points. The sums over the Fermi surface are at 300 K, without spin–orbit coupling. The plasma frequency is Drude's, unscreened. All electrons are taken to have one mean free path λ, which isn't calculated. Correlations that make electrons heavier are left out."], "values": {"plasma_frequency_eV": 3.74, "rms_fermi_velocity_1e5_m_per_s": 4.12, "resistivity_times_mean_free_path_1e-16_ohm_m2": 15.4, "lowest_plasma_frequency_eV": 3.11, "highest_plasma_frequency_eV": 4.73, "resistivity_times_mean_free_path_along_best_axis_1e-16_ohm_m2": 9.85, "resistivity_times_mean_free_path_along_worst_axis_1e-16_ohm_m2": 21.5}, "structure": {"cell": {"a": 3.455, "b": 10.387, "c": 7.14}, "sites": [["Rh", "8f", 0, 0.132, 0.0499], ["Zr", "4c", 0, 0.4621, 0.25], ["Ge", "4c", 0, 0.7399, 0.25]], "relaxed_in": "r²SCAN", "starting_structure": "a calculated one from the Open Quantum Materials Database"}, "ground_state": {"method": "r²SCAN", "program": "dft", "energy_above_hull_meV_per_atom": 65, "magnetic_order": "none"}, "notes_on_the_results": {"notes": ["The plasma frequency is 4.73 eV along a, 3.14 along b and 3.11 along c, with a root mean square of 3.74. On their own k-mesh, these sums have 0.51 states per eV and atom at the Fermi level.", "The resistivity times λ is 9.85 × 10⁻¹⁶ Ω m² along a, 21.4 along b and 21.5 along c, with a harmonic mean of 15.4."]}, "run_times": {"this_property": ["r²SCAN single point with band energies (8 atoms, 400 k-points, bands at 120 k-points): 19 s on 4 vCPUs (AMD EPYC).", "r²SCAN single point with band energies, 4 runs (8 atoms, 400 k-points): from 8 s (bands at 285 k-points) to 14 s (bands at 320 k-points) on 16 vCPUs (AMD EPYC), summing to 47 s.", "BoltzTraP2, band interpolation and Boltzmann transport, 3 runs (8 atoms): from 4 s (5 bands, 120 irreducible k-points) to 5 s (6 bands, 700 irreducible k-points) on 4 vCPUs (AMD EPYC), summing to 14 s.", "Together these used 15 vCPU-minutes."]}}